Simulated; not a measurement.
{"series": "Capture at the levels of v_Ga in In₀.₅Ga₀.₅As, with In and Ga in alternate (001) planes (the real alloy is mostly random)", "what_changes": "the charge", "about": "These values are gathered from the members' own records, and the series may have further members that aren't given here. A pair of members is compared in the methods that have both. The methods disagree on it if two put it in opposite orders, each by more than any stated margin, and it's otherwise too close to tell if one is within that margin. Signs are counted likewise. A percentage is null where the mean size is within the margin. Agreement between methods doesn't show that they're right.", "quantities": [{"quantity": "the level above the valence band, in eV", "methods_and_checks": ["DFT, in supercells of 120 to 224 sites, with the screened hybrid HSE06, r²SCAN with 1/ε∞ of exact exchange (DD-r²SCAN), the middle-range hybrid HISS and plain r²SCAN. Each has its own band edges and its own curves, along the line between the two charges' minima. A small v is a vacancy. HSE06's levels passed their lab check, missing 55 measured ones, mostly in Si, Ge and GaN, by 0.13 eV on average (10% of the gap), while HISS's and r²SCAN's failed it. HSE06's differences within a host missed by 0.14 eV, nearly their own mean size, its only three in oxides were about 0.4 eV too shallow, and no gate oxide or silicon nitride was checked."], "members": [{"member": "(-1/-2)", "note": "Its own record has further notes.", "HSE06": 0.35, "DD-r²SCAN": 0.38, "HISS": 0.55, "r²SCAN": 0.24}, {"member": "(-2/-3)", "note": "It's outside the gap in r²SCAN.", "HSE06": 0.56, "DD-r²SCAN": 0.59, "HISS": 0.77, "r²SCAN": 0.41}], "agreement": {"margin": 0.03, "all methods": {"on_each_member's_sign": {"agree": 2, "disagree": 0}, "on_each_pair's_order": {"agree": 1, "disagree": 0}}, "DD-r²SCAN against HSE06": {"on_each_member's_sign": {"agree": 2, "disagree": 0}, "on_each_pair's_order": {"agree": 1, "disagree": 0}, "mean_difference": 0.03, "mean_absolute_difference_as_percent_of_the_mean_size": 6.6, "mean_absolute_difference_in_changes_between_members_as_percent_of_their_mean_size": 0.0}, "HISS against HSE06": {"on_each_member's_sign": {"agree": 2, "disagree": 0}, "on_each_pair's_order": {"agree": 1, "disagree": 0}, "mean_difference": 0.205, "mean_absolute_difference_as_percent_of_the_mean_size": 45.1, "mean_absolute_difference_in_changes_between_members_as_percent_of_their_mean_size": 4.8}, "r²SCAN against HSE06": {"on_each_member's_sign": {"agree": 2, "disagree": 0}, "on_each_pair's_order": {"agree": 1, "disagree": 0}, "mean_difference": -0.13, "mean_absolute_difference_as_percent_of_the_mean_size": 28.6, "mean_absolute_difference_in_changes_between_members_as_percent_of_their_mean_size": 19.0}}}, {"quantity": "the mean of the two charges' relaxation energies, in eV", "methods_and_checks": ["DFT, in supercells of 120 to 224 sites, with the screened hybrid HSE06, r²SCAN with 1/ε∞ of exact exchange (DD-r²SCAN), the middle-range hybrid HISS and plain r²SCAN. Each has its own band edges and its own curves, along the line between the two charges' minima. A small v is a vacancy. These missed their lab check: 20 in HSE06, mostly in GaN, were too large by 0.17 eV on average (53% of their mean), as an offset and not a factor, though changes within a host were good to 28%."], "members": [{"member": "(-1/-2)", "note": "Its own record has further notes. r²SCAN's rests on an extended curve.", "HSE06": 0.18, "DD-r²SCAN": 0.16, "r²SCAN": 0.07}, {"member": "(-2/-3)", "note": "r²SCAN's rests on an extended curve.", "HSE06": 0.19, "DD-r²SCAN": 0.18, "HISS": 0.32, "r²SCAN": 0.1}], "agreement": {"margin": 0.03, "all methods": {"on_each_member's_sign": {"agree": 2, "disagree": 0}, "on_each_pair's_order": {"agree": 0, "disagree": 0, "too_close_to_tell": 1}}, "DD-r²SCAN against HSE06": {"on_each_member's_sign": {"agree": 2, "disagree": 0}, "on_each_pair's_order": {"agree": 0, "disagree": 0, "too_close_to_tell": 1}, "mean_difference": -0.015, "mean_absolute_difference_as_percent_of_the_mean_size": 8.1, "mean_absolute_difference_in_changes_between_members_as_percent_of_their_mean_size": null}, "r²SCAN against HSE06": {"on_each_member's_sign": {"agree": 2, "disagree": 0}, "on_each_pair's_order": {"agree": 0, "disagree": 0, "too_close_to_tell": 1}, "mean_difference": -0.1, "mean_absolute_difference_as_percent_of_the_mean_size": 54.1, "mean_absolute_difference_in_changes_between_members_as_percent_of_their_mean_size": null}}}, {"quantity": "the classical barrier to capturing an electron, in eV, where the level is in the gap and the curves give one under 2.5", "methods_and_checks": ["DFT, in supercells of 120 to 224 sites, with the screened hybrid HSE06, r²SCAN with 1/ε∞ of exact exchange (DD-r²SCAN), the middle-range hybrid HISS and plain r²SCAN. Each has its own band edges and its own curves, along the line between the two charges' minima. A small v is a vacancy. These missed their lab check: half of 16 in HSE06 were 0.12 to 2.3 eV where the measured activation energy is under 0.09, so a high one doesn't show that the real capture is slow."], "members": [{"member": "(-1/-2)", "note": "Its own record has further notes. DD-r²SCAN's rests on an extended curve.", "HSE06": 0.0, "DD-r²SCAN": 0.0, "r²SCAN": 0.0}, {"member": "(-2/-3)", "HSE06": 0.02, "DD-r²SCAN": 0.02, "HISS": 0.03}], "agreement": {"margin": 0.03, "all methods": {"on_each_member's_sign": {"agree": 0, "disagree": 0, "too_close_to_tell": 2}, "on_each_pair's_order": {"agree": 0, "disagree": 0, "too_close_to_tell": 1}}, "DD-r²SCAN against HSE06": {"on_each_member's_sign": {"agree": 0, "disagree": 0, "too_close_to_tell": 2}, "on_each_pair's_order": {"agree": 0, "disagree": 0, "too_close_to_tell": 1}, "mean_difference": 0.0, "mean_absolute_difference_as_percent_of_the_mean_size": null, "mean_absolute_difference_in_changes_between_members_as_percent_of_their_mean_size": null}}}]}